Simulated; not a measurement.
{"formula": "AgGa3As2Se2", "space_group": "P-4m2", "property": "Bader charges", "method": {"name": "r²SCAN, with Bader's analysis of the density", "program": "our DFT code", "known_error": "In our tests on over 100 crystals, our DFT code's and VASP's mean charges of an element differed by 0.01 e in the median, and by about 0.3 e at most, in perchlorates, where our DFT code's match a calculation with all the electrons."}, "notes": ["Sites are numbered by element in the order of the structure's list, and are given only where an element's atoms differ by 0.05 e or more.", "A Bader charge is not an oxidation state: in a salt it's usually smaller, and in an alloy it also counts how the atoms share the space.", "Our own script averages the atoms' charges, and gives any maximum of the density on a bond between two like atoms of a non-metal or metalloid to those atoms.", "The remaining notes are on the crystal's structure and ground state.", "r²SCAN puts Cu's and Ag's filled d levels too high, so such a compound's gap is typically 0.6 to 1.1 eV too narrow, and can close."], "values": {"mean_charges_e": {"Ag": 0.34, "Ga": 0.87, "As": -0.75, "Se": -0.73}, "charges_of_unlike_sites_e": {"Ga1": 0.76, "Ga2": 0.93}, "mean_basin_volumes_Å3": {"Ag": 23.7, "Ga": 16.1, "As": 28.6, "Se": 30.8}}, "structure": {"cell": {"a": 3.992, "c": 11.976}, "sites": [["Ag", "1a", 0, 0, 0], ["Ga", "1d", 0, 0, 0.5], ["Ga", "2f", 0.5, 0.5, 0.2637], ["As", "2g", 0, 0.5, 0.3814], ["Se", "2g", 0, 0.5, 0.855]], "relaxed_in": "r²SCAN", "starting_structure": "a calculated one, made by putting other elements into a structure from the Materials Project or the Crystallography Open Database and relaxing it with the learned potential PET-OMat"}, "ground_state": {"method": "r²SCAN", "program": "our DFT code", "energy_above_hull_meV_per_atom": 17, "magnetic_order": "none"}, "run_times": {"this_property": ["Our DFT code, r²SCAN single point with Bader charges (8 atoms, 196 k-points): 19 s on 4 vCPUs (Intel Xeon)."]}}